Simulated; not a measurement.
{"formula": "TaMnFeGa", "space_group": "F-43m", "property": "Bader charges", "method": {"name": "r²SCAN, with Bader's analysis of the density", "program": "our DFT code", "known_error": "In our tests on over 100 crystals, our DFT code's and VASP's mean charges of an element differed by 0.01 e in the median, and by about 0.3 e at most, in perchlorates, where our DFT code's match a calculation with all the electrons."}, "notes": ["A Bader charge is not an oxidation state: in a salt it's usually smaller, and in an alloy it also counts how the atoms share the space.", "Our own script averages the atoms' charges, and gives any maximum of the density on a bond between two like atoms of a non-metal or metalloid to those atoms.", "Electrons between the atoms, as in an electride, count as an atom's unless the density has a maximum there.", "The values leave out spin–orbit coupling.", "The remaining notes are on the crystal's structure and ground state.", "r²SCAN puts the magnetic metals Cr, Fe and Co too low in energy beside many of their compounds, so one that has been made can seem unstable, most of all where that element is among its competing phases.", "r²SCAN can give a metal moments that are too large, or that the real one lacks, and can choose the wrong order."], "structure": {"cell": {"a": 6.1}, "sites": [["Ta", "4a", 0, 0, 0], ["Mn", "4c", 0.25, 0.25, 0.25], ["Fe", "4d", 0.75, 0.75, 0.75], ["Ga", "4b", 0.5, 0.5, 0.5]], "relaxed_in": "r²SCAN", "starting_structure": "a calculated one from the Open Quantum Materials Database"}, "values": {"mean_charges_e": {"Ta": 0.58, "Mn": 0.04, "Fe": -0.28, "Ga": -0.34}, "mean_basin_volumes_Å3": {"Ta": 15.9, "Mn": 12.7, "Fe": 13.3, "Ga": 14.9}}, "ground_state": {"method": "r²SCAN", "program": "our DFT code", "energy_above_hull_meV_per_atom": 107, "magnetic_order": "ferrimagnetic"}, "run_times": {"this_property": ["Our DFT code, r²SCAN single point with Bader charges (4 atoms, 16×16×16 k-mesh, spin-polarised): 70 s on 4 vCPUs (AMD EPYC)."]}}